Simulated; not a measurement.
{"formula": "Ti4MoIn3", "space_group": "P4/mmm", "property": "plasma frequency and Fermi velocity", "method": {"name": "r²SCAN", "program": "The DFT code and BoltzTraP2 26.3.1", "known_error": "In our tests on 28 metals, its plasma frequencies missed the measured ones by 13% in the median and were mostly too high, most of all in the magnets Fe and FeSn, at 1.7 and 2.6 times the measured."}, "notes": ["BoltzTraP2 interpolated the bands from 192 irreducible k-points. The sums over the Fermi surface are at 300 K, without spin–orbit coupling. The plasma frequency is Drude's, unscreened. All electrons are taken to have one mean free path λ, which isn't calculated. Correlations that make electrons heavier are left out.", "These are the figures of the magnetic order that is given, and can change much with that order."], "caution": "The crystal's structure or ground state is in some doubt; see the notes after the results.", "values": {"plasma_frequency_eV": 2.56, "rms_fermi_velocity_1e5_m_per_s": 2.85, "resistivity_times_mean_free_path_1e-16_ohm_m2": 24.3, "lowest_plasma_frequency_eV": 1.02, "highest_plasma_frequency_eV": 3.05, "resistivity_times_mean_free_path_along_best_axis_1e-16_ohm_m2": 17.8, "resistivity_times_mean_free_path_along_worst_axis_1e-16_ohm_m2": 90.6}, "structure": {"cell": {"a": 3.214, "c": 14.18}, "sites": [["Ti", "2g", 0, 0, 0.0991], ["Ti", "2g", 0, 0, 0.3651], ["Mo", "1c", 0.5, 0.5, 0], ["In", "1d", 0.5, 0.5, 0.5], ["In", "2h", 0.5, 0.5, 0.2321]], "relaxed_in": "r²SCAN", "starting_structure": "a calculated one from the Alexandria database"}, "ground_state": {"method": "r²SCAN", "program": "dft", "energy_above_hull_meV_per_atom": 40, "magnetic_order": "antiferromagnetic"}, "notes_on_the_results": {"notes": ["The plasma frequency is 3.05 eV in the ab plane and 1.02 along c, with a root mean square of 2.56. On their own k-mesh, these sums have 0.57 states per eV and atom at the Fermi level.", "The resistivity times λ is 17.8 × 10⁻¹⁶ Ω m² in the ab plane and 90.6 along c, with a harmonic mean of 24.3.", "The remaining notes are on the crystal's structure and ground state.", "Only some starts reach its moments, and DFT often gives such a metal moments that the real one lacks, so this one's may not be real."]}, "run_times": {"this_property": ["r²SCAN single point with band energies, 5 runs (16 atoms, 324 k-points, spin-polarised): from 32 s (bands at 40 k-points) to 91 s (bands at 320 k-points) on 16 vCPUs (AMD EPYC), summing to 4.5 min.", "BoltzTraP2, band interpolation and Boltzmann transport, 3 runs (16 atoms, 22 bands): from 4 s (192 irreducible k-points) to 5 s (84 irreducible k-points) on 4 vCPUs (AMD EPYC), summing to 14 s.", "Together these used 73 vCPU-minutes."]}}